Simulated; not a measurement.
{"formula": "Na2CdSe2", "space_group": "P3m1", "property": "spin–orbit splittings at the band edges", "method": {"name": "r²SCAN with spin–orbit coupling", "program": "dft", "known_error": "In our tests on 11 semiconductors with no atom heavier than tellurium, r²SCAN's split-off energies were typically 5% under the measured ones (in Carrier and Wei, arXiv:cond-mat/0403409), while its gaps are usually too narrow, and its spin splittings have had only one test against measurement (Sakano et al., arXiv:1205.3005)."}, "notes": ["The bands, and so the gap, were made self-consistent with spin–orbit coupling, with no atom moved."], "caution": "The crystal's structure or ground state is in some doubt; see the notes after the results.", "structure": {"cell": {"a": 4.51, "c": 6.975}, "sites": [["Na", "1a", 0, 0, 0], ["Na", "1b", "1/3", "2/3", 0.3183], ["Cd", "1c", "2/3", "1/3", 0.72], ["Se", "1a", 0, 0, 0.5828], ["Se", "1c", "2/3", "1/3", 0.102]], "relaxed_in": "r²SCAN+rVV10", "starting_structure": "a calculated one, made by putting other elements into a structure from the Materials Project or the Crystallography Open Database and relaxing it with the learned potential PET-OMat"}, "values": {"r²SCAN_gap_without_the_coupling_eV": 1.1, "r²SCAN_gap_with_the_coupling_eV": 1.02, "valence_top_at": "Γ", "conduction_bottom_at": "Γ", "valence_split_off_energy_eV": 0.34, "valence_spin_splitting_meV": 0, "valence_spin_splitting_coefficient_α_eV_Å": "under 0.05", "conduction_spin_splitting_meV": 0, "conduction_spin_splitting_coefficient_α_eV_Å": 0.07}, "ground_state": {"method": "r²SCAN+rVV10", "program": "dft", "energy_above_hull_meV_per_atom": 32, "magnetic_order": "none"}, "notes_on_the_results": {"notes": ["Without the coupling, the valence edge at Γ has three levels within 103 meV. With it, the second pair of levels there lies 68 meV lower than the first, and the third 386 meV lower. That fits one threefold level which the crystal field has split, with a split-off energy of 343 meV, though the levels' orbitals weren't examined.", "Without the coupling, the conduction edge isn't a threefold level that lies clear of the other bands, so it gets no split-off energy.", "Spins at the valence edge: the band's two branches lie within 1 meV of each other. Near Γ they have no splitting that is linear in k, or one with a coefficient under 0.05 eV Å.", "Spins at the conduction edge: the band's two branches lie within 1 meV of each other. Near Γ they part by 2αk, with a linear coefficient α of 0.07 eV Å across [0 0 1] and next to nothing along it. The spins circle round the point at right angles to k, in Rashba's pattern. Their component along any one axis makes up at most 50% of their squared length, with each direction of k weighted by its splitting squared. Rashba's pattern makes up 100% of the spins' squared length, with the same weights.", "The remaining notes are on the crystal's structure and ground state.", "At its size, the gap in r²SCAN+rVV10 is typically 20 to 40% too narrow, by our tests, and can be under half the real one."]}, "run_times": {"this_property": ["r²SCAN single point, 2 runs (5 atoms): 7 s (384 k-points) and 8 s (100 k-points) on 4 vCPUs.", "r²SCAN single point with band energies, 2 runs (5 atoms, 100 k-points): 6 s (bands at 3 k-points) and 7 s (bands at 68 k-points) on 4 vCPUs.", "r²SCAN+SOC single point with band energies (5 atoms, 100 k-points, with a search for the band edges over many further k-points): 11 s on 16 vCPUs (Intel Xeon).", "Together these used 4.8 vCPU-minutes."]}}